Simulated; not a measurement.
{"formula": "BaCaSi", "space_group": "P-62m", "property": "band gap", "method": {"name": "HSE06, without phonons or spin–orbit coupling", "program": "dft", "known_error": "In our tests HSE06 closed several narrow gaps, of up to 0.3 eV, and an optical one of 0.75 eV. A zero can also be false where the real crystal has a lower symmetry."}, "caution": "The crystal's structure or ground state is in some doubt; see the notes after the results.", "structure": {"cell": {"a": 8.241, "c": 5.078}, "sites": [["Ba", "3f", 0.417, 0, 0], ["Ca", "3g", 0.74, 0, 0.5], ["Si", "1a", 0, 0, 0], ["Si", "2d", "1/3", "2/3", 0.5]], "relaxed_in": "r²SCAN", "starting_structure": "a calculated one from the Open Quantum Materials Database"}, "values": {"band_gap_eV": 0.0}, "ground_state": {"method": "r²SCAN", "program": "dft", "energy_above_hull_meV_per_atom": 58, "band_gap_eV": 0.0, "magnetic_order": "none"}, "notes_on_the_results": {"notes": ["The bands touch, cross or nearly do, so any gap is under 0.05 eV.", "The band edges aren't followed once the gap has closed, so how far the bands overlap or have crossed is unknown.", "The remaining notes are on the crystal's structure and ground state.", "The crystal lies 58 meV per atom above another structure of this formula, one from the Materials Project in space group Pnma.", "The ground state's bands, in r²SCAN, touch or overlap only slightly, and that functional can close a real gap."]}, "run_times": {"this_property": ["HSE06 single point with band energies, 2 runs (9 atoms, 96 k-points, bands at 3 k-points): 55 to 80 s each on 16 vCPUs (Intel Xeon)."]}}